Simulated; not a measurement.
{"formula": "Y2Se3", "space_group": "Fddd", "property": "electronic permittivity and Born charges", "method": {"name": "HSE06 perturbation theory, with the ions held, on the structure from r²SCAN+rVV10", "program": "dft", "known_error": "In our tests of HSE06 on 19 crystals without moments, the electronic permittivity was typically 2% from the measured one, and at worst 35% too low."}, "notes": ["Those differ slightly, which adds to the error of any difference between the runs, and can by itself fail a check.", "The indices and the reflectance, at normal incidence, hold well below the gap and above the vibrations, and the polarisability is by Clausius and Mossotti's relation. A single permittivity is a mean over directions, and the single index and the reflectance follow from the mean electronic permittivity. The principal indices are listed lowest first, and the birefringence is their spread.", "Tensors have x along a and y in the plane of a and b, and a Born tensor is that of the atom at its site's listed position, with a row for each direction of the field. An element's sites are numbered in the structure's order.", "The structure's stability wasn't tested in HSE06.", "The remaining notes are on the crystal's structure and ground state.", "The gap in r²SCAN+rVV10 is typically 20 to 30% too narrow, by our tests."], "caution": "Some of these results are doubtful; see the notes after them.", "structure": {"origin_choice": 2, "cell": {"a": 8.176, "b": 11.46, "c": 24.404}, "sites": [["Y", "16g", 0.125, 0.125, 0.0409], ["Y", "16g", 0.125, 0.125, 0.3779], ["Se", "16e", 0.368, 0.125, 0.125], ["Se", "32h", 0.1178, 0.3729, 0.2063]], "relaxed_in": "r²SCAN+rVV10", "starting_structure": "a calculated one from the Materials Project"}, "values": {"electronic_permittivity": 6.02, "refractive_index": 2.45, "principal_refractive_indices": [2.431, 2.454, 2.474], "birefringence": 0.043, "reflectance_below_the_gap": 0.177, "electronic_polarisability_Å3_per_formula_unit": 21.3, "electronic_permittivity_tensor": [[5.91, 0, 0], [0, 6.02, 0], [0, 0, 6.12]], "born_charges_e": [{"site": "Y1", "mean": 3.52, "tensor": [[2.94, 0.57, 0], [0.54, 3.17, 0], [0, 0, 4.45]]}, {"site": "Y2", "mean": 3.91, "tensor": [[4.27, -1.09, 0], [-1.19, 4.23, 0], [0, 0, 3.24]]}, {"site": "Se1", "mean": -2.43, "tensor": [[-1.6, 0, 0], [0, -3.49, -0.07], [0, -0.1, -2.2]]}, {"site": "Se2", "mean": -2.5, "tensor": [[-2.8, 0.22, 0.81], [0.22, -1.95, 0.16], [0.78, 0.2, -2.75]]}]}, "ground_state": {"method": "r²SCAN+rVV10", "program": "dft", "energy_above_hull_meV_per_atom": 0, "magnetic_order": "none"}, "notes_on_the_results": {"notes": ["The field's k-mesh was a little too coarse. So HSE06's response is corrected by two thirds of the change that r²SCAN shows from that mesh to a converged one, since HSE06's electronic permittivity changed by about that share in our tests. Uncorrected, the mean electronic permittivity is 5.84."]}, "run_times": {"this_property": ["HSE06 single point (20 atoms, 9 k-points): 31 s on 16 vCPUs (AMD EPYC).", "HSE06 DFPT permittivity and Born charges with their ground state (20 atoms, 9 k-points): 19 min on 32 vCPUs (AMD EPYC).", "r²SCAN DFPT permittivity and Born charges with their ground state (20 atoms, 9 k-points): 4.0 min on 16 vCPUs (AMD EPYC).", "r²SCAN DFPT permittivity and Born charges with their ground state (20 atoms, 32 k-points, further k-points of its own for the field's response): 87 s on 16 vCPUs (AMD EPYC).", "Together these used 12 vCPU-hours."]}}